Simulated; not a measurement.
{"material": "amorphous Si₃N₄", "defect": "interstitial B", "method": "These results are calculated by density functional theory, in the hybrid HSE06 unless a key names another functional. The film is modelled by 6 periodic cells, with no surface, which were chosen from 32 for a low energy, a wide gap and few dangling bonds. First learned NEP potentials quenched them from the melt at about 20 K/ps and a chosen density, with springs against gas molecules, and the learned PET-MAD-S 1.6 annealed those. r²SCAN then aged each by keeping whichever of over 100 local disturbances lowered it, and r²SCAN+rVV10 relaxed it to zero stress. Plain r²SCAN then relaxed its atoms once more. Each site is a random hollow of a cell. The film only relaxes about the defect, and isn't melted or annealed with it, so an impurity that was there during growth may be bonded otherwise. The search can move the defect by a bond or more, and to another place at each charge. Our plane-wave PAW DFT code relaxed each charge at fixed volume and spin, first in r²SCAN (500 eV) from distorted starts and from the neighbouring charges' structures, and then in HSE06 (450 eV) from the best of those, at Γ. Spin–orbit coupling and zero-point motion are left out. Charged cells have Kumagai and Oba's correction, and vertical levels that of Gake et al., both in our own code, with the film's dielectric constants from perturbation theory in r²SCAN, at Γ in one to three of its cells.", "known_error": "In our tests, mostly on vacancies, H and main-group guests in oxides and nitrides, a site's thermodynamic level in HSE06 moved by 0.05 eV in VASP at the same structures (root mean square), by 0.2 in a cell four times as large, and by 0.2 with 60% more starts, which moved a mean of six sites by 0.1. Most hardly moved, and a few by 1 eV or more. Those starts moved HSE06's vertical levels by 0.4 eV, and formation energies in both HSE06 and r²SCAN by 0.2, apart from two sites in Si₃N₄. Where we compared them, HSE06's gaps of such cells lay from about 1.5 eV under measured ones (SiO₂ and AlN) to about 1 over (Nb₂O₅), so whether a level near an edge is in a real film's gap isn't settled.", "check_against_measurements": "We found no measured level of an identified defect in an amorphous nitride. In HSE06, eleven vertical levels in amorphous oxides were 0.9 eV from measured absorption, photoemission and detrapping energies (root mean square), which misses our bar of 0.6, though an absorption also has the attraction that these leave out. The error in a change was 1.2 eV, against 2.1 for predicting none. HSE06's thermodynamic levels in two silicate glasses failed against redox potentials in melts: under 80% of pairs were in order, and changes were worse than predicting none. A melt compensates each charge and these cells don't, and the errors follow the defect's charge, by about 1 eV for each unit.", "definitions": "A level is the Fermi level at which two relaxed charges are equal in energy, whatever barrier lies between them. A vertical level keeps the atoms of its first charge, and has no attraction between electron and hole. Each method's edges are its own highest filled and lowest empty levels of the same cell with nothing added. They can be tail states, and they and the film's own traps can lie on the miscoordinated atoms that a fast quench leaves. U is the level at which a charge gains an electron less that at which it loses one. It is given only at sites where every carrier is on or beside the defect, and the spin on the B changes in both steps with no bond between anions made or broken, so its mean needn't be the difference of the mean levels. A carrier counts as spread if under about half of it lies in a sphere of 15 atoms' volume. So small a cell can't hold a shallow, hydrogen-like state. A state with no unpaired electron is spin-restricted. Each method has its own state of each charge, which is the lowest that it found, except that one with a spread carrier has to be 0.7 eV lower to count, and one with a carrier trapped elsewhere 0.5 eV. Charges that weren't tried can be lower, as the film itself can trap further carriers. A bond is any contact within 0.45 Å of the covalent radii's sum that no third atom bridges at over 80°. Formation energies have the Fermi level at the method's own valence edge, and exchange atoms with α-rhombohedral B. They leave out what the glass itself gained, where undoing the defect shows a gain. If the B held all the change, its formal valence would be the charge. An atom's spin or share is that in its Voronoi cell.", "charges_tried": ["+3", "+2", "+1"], "site": "3 of 6", "place_angstrom": [3.68, 4.86, 7.5], "the_host_cells_atoms_by_number_of_bonds_in_r2scan": {"N": {"2": 2, "3": 58, "4": 4}, "Si": {"4": 46, "5": 2}}, "structure_before_relaxing_made_from_the_r2scan_host": {"lattice_angstrom": [[10.363, -0.041, -0.136], [-0.044, 10.863, -0.003], [-0.137, -0.004, 10.615]], "positions_angstrom": {"N1": [3.04, 2.51, 8.43], "N2": [-0.09, 9.05, 1.24], "N3": [1.96, 9.87, 6.26], "N4": [-0.07, 11.38, 4.75], "N5": [0.28, 3.41, 8.57], "N6": [6.81, 1.57, 6.49], "N7": [0.49, 6.35, 8.91], "N8": [5.92, 7.85, 3.99], "N9": [4.31, 0.57, 6.84], "N10": [3.05, 3.86, 4.14], "N11": [4.93, 1.54, 4.39], "N12": [10.06, 4.34, 0.41], "N13": [9.51, 6.53, 1.94], "N14": [2.11, 1.58, 4.83], "N15": [7.26, 5.48, 0.38], "N16": [8.99, 7.84, 4.51], "N17": [4.69, 0.67, 9.92], "N18": [4.78, 9.0, 10.05], "N19": [0.64, 0.8, 7.42], "N20": [9.69, 5.72, 6.24], "N21": [2.15, 7.24, 5.91], "N22": [6.83, 2.34, 9.8], "N23": [4.6, 6.34, 0.4], "N24": [0.63, 3.12, 2.92], "N25": [9.13, 1.8, 0.97], "N26": [2.05, 4.66, 6.71], "N27": [8.69, 7.51, 9.84], "N28": [7.23, 5.23, 6.66], "N29": [8.1, 3.93, 2.38], "N30": [4.66, 8.51, 6.81], "N31": [4.69, 3.41, 6.43], "N32": [3.4, 6.92, 8.5], "N33": [0.88, 5.75, 4.14], "N34": [4.54, 5.79, 5.53], "N35": [4.69, 3.61, 0.44], "N36": [1.81, 2.39, 0.62], "N37": [10.05, 8.76, 7.19], "N38": [7.55, 8.2, 1.79], "N39": [2.55, 10.18, 0.77], "N40": [6.65, 3.65, 4.76], "N41": [8.69, -0.62, 2.88], "N42": [6.31, 1.79, 1.8], "N43": [3.6, 1.41, 2.37], "N44": [8.1, 1.71, 3.92], "N45": [7.56, 7.81, 6.54], "N46": [8.73, 0.95, 8.56], "N47": [0.87, 8.62, 3.64], "N48": [9.04, 2.95, 6.47], "N49": [3.75, 7.38, 2.89], "N50": [0.96, 0.48, 2.42], "N51": [7.62, 5.99, 4.08], "N52": [3.59, 9.48, 4.52], "N53": [2.67, 10.45, 8.66], "N54": [5.63, 10.14, 2.57], "N55": [8.56, 5.0, 8.76], "N56": [6.17, 7.05, 8.76], "N57": [2.23, 7.42, 0.35], "N58": [7.39, 10.55, 0.2], "N59": [5.56, 5.2, 2.7], "N60": [2.22, 4.71, 9.71], "N61": [8.18, 10.38, 5.86], "N62": [0.71, 9.08, 9.41], "N63": [2.53, 4.99, 1.76], "N64": [6.62, 9.94, 8.14], "Si65": [9.86, 1.98, 7.73], "Si66": [3.51, 10.14, 10.1], "Si67": [7.54, 6.21, 9.46], "Si68": [3.42, 2.16, 3.93], "Si69": [7.61, 0.29, 7.33], "Si70": [-0.07, 7.1, 3.56], "Si71": [3.61, 1.02, 8.36], "Si72": [1.25, 0.56, 5.87], "Si73": [4.93, 6.43, 3.76], "Si74": [6.28, 8.32, 7.52], "Si75": [5.98, 10.22, 9.72], "Si76": [1.0, 5.84, 5.91], "Si77": [5.22, 0.94, 2.8], "Si78": [3.81, 9.92, 6.21], "Si79": [7.52, 7.58, 3.44], "Si80": [2.05, 8.69, 4.9], "Si81": [8.7, 0.21, 4.36], "Si82": [7.75, 2.52, 5.39], "Si83": [1.98, 3.71, 8.28], "Si84": [2.07, 6.41, 9.5], "Si85": [8.74, 4.54, 7.14], "Si86": [10.15, 4.77, 9.37], "Si87": [2.92, 3.82, 0.46], "Si88": [9.01, 7.86, 0.9], "Si89": [2.27, 0.89, 1.43], "Si90": [0.0, 9.91, 2.71], "Si91": [6.99, 4.6, 3.44], "Si92": [5.61, 5.08, 0.93], "Si93": [0.8, 1.6, 3.7], "Si94": [5.21, 1.77, 6.05], "Si95": [1.71, 4.5, 3.22], "Si96": [7.26, 9.9, 1.81], "Si97": [1.07, 9.98, 7.97], "Si98": [3.63, 7.11, 6.8], "Si99": [0.2, 2.86, 1.2], "Si100": [5.88, 4.57, 6.0], "Si101": [3.42, 4.32, 5.73], "Si102": [7.94, 2.22, 2.23], "Si103": [5.66, 2.2, 0.15], "Si104": [3.22, 6.58, 1.46], "Si105": [8.75, 5.05, 1.27], "Si106": [8.83, 8.81, 6.04], "Si107": [4.71, 7.31, 9.63], "Si108": [1.38, 8.93, 0.37], "Si109": [10.0, 7.84, 8.69], "Si110": [8.15, 6.4, 5.68], "Si111": [8.03, 1.26, 10.16], "Si112": [4.7, 8.87, 3.36], "B113": [3.68, 4.86, 7.5]}}, "gap_in_hse06_ev": 4.19, "gap_in_r2scan_ev": 3.3, "levels": [{"charges": "+3/+2", "above_valence_edge_in_hse06_ev": 1.45, "below_conduction_edge_in_hse06_ev": 2.74, "above_valence_edge_in_r2scan_ev": 0.71}, {"charges": "+2/+1", "above_valence_edge_in_hse06_ev": -0.01, "below_conduction_edge_in_hse06_ev": 4.19, "above_valence_edge_in_r2scan_ev": -0.48, "notes_on_hse06": ["Here it lies below the valence edge, so charge +2 is at best metastable."]}, {"charges": "+3/+1", "above_valence_edge_in_hse06_ev": 0.72, "below_conduction_edge_in_hse06_ev": 3.46, "above_valence_edge_in_r2scan_ev": 0.12}], "vertical_levels": [{"from_charge": "+2", "to_charge": "+3", "above_valence_edge_in_hse06_ev": -0.92, "below_conduction_edge_in_hse06_ev": 5.11, "notes_on_hse06": ["Here it lies within the valence band."]}, {"from_charge": "+2", "to_charge": "+1", "above_valence_edge_in_hse06_ev": 2.43, "below_conduction_edge_in_hse06_ev": 1.75}], "u_by_charge_in_hse06_ev": {"+2": -1.46}, "states_in_hse06": [{"charge": "+3", "unpaired_electrons": 0, "lowest_of_the_charges_tried_at_fermi_levels": "below 0.72 eV", "formation_energy_in_r2scan_ev": -0.09, "correction_included_in_hse06_ev": 1.93, "bonds_of_the_added_B": "N at 1.46, N at 1.48, N at 1.55 Å", "unpaired_electrons_tried_in_either_method": [0, 2], "starts": {"HSE06": 1, "r²SCAN": 19}, "largest_force_ev_per_angstrom": 0.043, "relaxed_positions_of_atoms_that_moved_over_0.15_angstrom": {"N1": [2.88, 2.62, 8.37], "N4": [-0.08, 11.48, 4.88], "N5": [0.17, 3.07, 8.88], "N18": [4.66, 9.08, 9.93], "N19": [0.64, 0.95, 7.58], "N24": [0.75, 3.06, 2.82], "N26": [2.17, 4.69, 6.84], "N36": [1.78, 2.21, 0.35], "N53": [2.43, 10.97, 8.89], "N60": [2.39, 4.66, 9.54], "N62": [0.89, 8.97, 9.37], "Si65": [9.61, 2.01, 7.73], "Si71": [3.76, 1.18, 8.36], "Si83": [1.48, 1.89, 9.07], "B113": [2.5, 4.04, 8.22]}}, {"charge": "+2", "unpaired_electrons": 1, "carriers": "on or beside the defect", "formation_energy_in_r2scan_ev": 0.62, "correction_included_in_hse06_ev": 1.03, "bonds_of_the_added_B": "N at 1.39, N at 1.44 Å", "atoms_with_most_spin": [{"atom": "B113", "spin": 0.6}], "other_minima": [{"uncorrected_energy_over_this_in_hse06_ev": 0.12, "unpaired_electrons": 1}], "unpaired_electrons_tried_in_either_method": [1], "starts": {"HSE06": 2, "r²SCAN": 25}, "largest_force_ev_per_angstrom": 0.023, "relaxed_positions_of_atoms_that_moved_over_0.15_angstrom": {"N1": [3.14, 2.6, 8.31], "B113": [4.4, 2.95, 7.85]}}, {"charge": "+1", "unpaired_electrons": 0, "carriers": "on or beside the defect", "lowest_of_the_charges_tried_at_fermi_levels": "above 0.72 eV", "formation_energy_in_r2scan_ev": 0.14, "correction_included_in_hse06_ev": 0.29, "bonds_of_the_added_B": "N at 1.39, N at 1.44, Si at 1.97 Å", "unpaired_electrons_tried_in_either_method": [0, 2], "starts": {"HSE06": 1, "r²SCAN": 32}, "largest_force_ev_per_angstrom": 0.018, "relaxed_positions_of_atoms_that_moved_over_0.15_angstrom": {"N1": [3.18, 2.52, 8.01], "N9": [4.4, 0.28, 6.91], "N31": [4.57, 4.21, 6.91], "N34": [4.54, 5.95, 5.35], "N40": [6.51, 3.68, 4.85], "Si94": [5.24, 1.52, 6.14], "Si100": [5.87, 4.81, 6.0], "Si101": [3.39, 4.61, 5.71], "B113": [4.32, 2.88, 7.23]}}]}